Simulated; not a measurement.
{"formula": "Tl4Sb2O5", "space_group": "Cm", "property": "band gap", "method": {"name": "HSE06, without phonons or spin–orbit coupling, but for the values that name the coupling", "program": "dft", "known_error": "In our tests on 150 semiconductors to which it gave 1 to 4 eV, HSE06 missed the measured gap by 0.3 eV on average, and was up to about 1 eV too narrow in ionic ones."}, "notes": ["The change that spin–orbit coupling makes to the gap is from HSE06 made self-consistent with it.", "In our tests on 16 gaps under 4 eV, HSE06 with the coupling was 0.2 eV narrower than measured on average, and it can be 1 eV narrower in an ionic crystal.", "Coordinates of k are in the reciprocal axes of the conventional cell."], "caution": "The crystal's structure or ground state is in some doubt; see the notes after the results.", "values": {"band_gap_eV": 2.44, "gap_type": "indirect", "valence_top_at": "zone-boundary point k = (0, 0, 0.5)", "conduction_bottom_at": "zone-boundary point k = (1, 0, 0)", "least_direct_gap_eV": 2.89, "least_direct_gap_at": "zone-boundary point k = (1, 0, 0)", "band_gap_with_spin_orbit_eV": 2.29, "least_direct_gap_with_spin_orbit_eV": 2.75}, "structure": {"cell": {"a": 11.546, "b": 6.088, "c": 7.451, "beta": 96.39}, "sites": [["Tl", "2a", 0, 0, 0], ["Tl", "2a", 0.1363, 0, 0.4984], ["Tl", "2a", 0.4159, 0, 0.282], ["Tl", "2a", 0.8125, 0, 0.5747], ["Sb", "2a", 0.467, 0, 0.7475], ["Sb", "2a", 0.6893, 0, 0.1203], ["O", "2a", 0.6337, 0, 0.8568], ["O", "4b", 0.0932, 0.265, 0.1979], ["O", "4b", 0.4751, 0.2339, 0.5723]], "relaxed_in": "r²SCAN", "starting_structure": "a calculated one from the Open Quantum Materials Database"}, "ground_state": {"method": "r²SCAN", "program": "dft", "energy_above_hull_meV_per_atom": 57, "band_gap_eV": 2.07, "band_gap_with_spin_orbit_eV": 1.9, "magnetic_order": "none"}, "notes_on_the_results": {"notes": ["The remaining notes are on the crystal's structure and ground state.", "The crystal's relaxation moved far from the starting structure."]}, "run_times": {"this_property": ["HSE06 single point with band energies, 2 runs (11 atoms): 11 s (18 k-points, bands at 1 k-point) and 41 s (36 k-points, bands at 4 k-points) on 16 vCPUs (Intel Xeon).", "HSE06+SOC single point with band energies (11 atoms, 18 k-points, bands at 1 k-point): 1.8 min on 16 vCPUs (Intel Xeon).", "Together these used 42 vCPU-minutes."]}}